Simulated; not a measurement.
{"formula": "LiN3", "space_group": "C2/m", "property": "the volume at which its energy is least, and the bulk modulus", "method": {"name": "AFQMC on the volume, starting from the crystal as relaxed in r²SCAN", "program": "Our DFT code; VASP 6.6.1", "by_quantity": ["volume: AFQMC; in a supercell of 12 atoms, carried to the infinite crystal by the RPA"], "in_general": "Auxiliary-field quantum Monte Carlo (AFQMC), without a constraint, in a supercell of up to 168 electrons, carried to the infinite crystal by Hartree–Fock and the random-phase approximation (RPA). It takes three volumes, without vibrations. For twelve simple crystals its volumes lay 0.9% above the measurements in Goldzak et al. (2022) on average, and r²SCAN's 1.2%. Its bulk moduli missed by 2% (at most 8%), and r²SCAN's by 3%. Our DFT code does the random walk, with harder atomic datasets than a ground state's, at their own cutoff. VASP gives Hartree–Fock and the RPA. Our own scripts choose the supercells, extrapolate in the basis and the k-mesh, and add the parts.", "caveats": ["Our DFT code calculated the energy by auxiliary-field quantum Monte Carlo (AFQMC) at 9.67, 10.69 and 11.82 Å³ per atom, in a supercell of 12 atoms at one k-point, with a basis made from PBEsol's orbitals. VASP carried it to the infinite crystal by the random-phase approximation (RPA) on Hartree–Fock orbitals. The cell's shape changes as it does under a slight pressure in r²SCAN. At each volume, r²SCAN relaxed the atoms.", "The errors are judged from the walk's noise, and from our tests on other crystals against measurements and in larger supercells."]}, "notes": ["Our DFT code calculated the energy by auxiliary-field quantum Monte Carlo (AFQMC) at 9.67, 10.69 and 11.82 Å³ per atom, in a supercell of 12 atoms at one k-point, with a basis made from PBEsol's orbitals. VASP carried it to the infinite crystal by the random-phase approximation (RPA) on Hartree–Fock orbitals. The cell's shape changes as it does under a slight pressure in r²SCAN. At each volume, r²SCAN relaxed the atoms.", "The errors are judged from the walk's noise, and from our tests on other crystals against measurements and in larger supercells. The curve's shape is r²SCAN's: the volume takes only its slope from AFQMC, and the bulk modulus its curvature too."], "values": {"volume_by_AFQMC_in_Å³_per_atom": 10.58, "correction_by_AFQMC_to_the_volume_in_%": -1, "bulk_modulus_by_AFQMC_in_GPa": null}, "structure": {"cell": {"a": 5.541, "b": 3.296, "c": 4.849, "beta": 105.03}, "sites": [["Li", "2a", 0, 0, 0], ["N", "2d", 0, 0.5, 0.5], ["N", "4i", 0.3849, 0, 0.2605]], "relaxed_in": "r²SCAN", "starting_structure": "a calculated one from the Materials Project"}, "notes_on_the_results": {"notes": ["Volume by AFQMC: 10.58 ± 0.18 Å³ per atom, with the atoms at rest, which is 1.0% smaller than r²SCAN's 10.69. The difference is no more than the error, so it doesn't settle which volume is the larger.", "Bulk modulus by AFQMC: no value, since its error is over 15%. The three energies give 36 ± 7 GPa, which is too unsure to count as a value.", "From the smallest volume to the largest, AFQMC's energy changes by 3 meV per atom, and r²SCAN's by −3. Of AFQMC's, Hartree–Fock gives −46, the RPA's correlation 48 and the walk 0.", "Found in the same way, and set against r²SCAN's, the volume with Hartree–Fock alone is far over 5% larger, and with the RPA on Hartree–Fock orbitals it is about 1% smaller."], "on_the_method": {"uncertainty_of_the_calculation": {"volume": "0.18 Å³ per atom"}}}, "run_times": {"this_calculation": ["Our DFT code, PBEsol ground state (4 atoms, 75 k-points): 7 s on 4 vCPUs (AMD EPYC).", "Our DFT code, r²SCAN relaxation in a fixed cell, 6 runs (4 atoms, 968 k-points): from 5 s (1 step) to 6 s (3 steps) on 16 vCPUs (AMD EPYC), summing to 33 s.", "Our DFT code, r²SCAN relaxation in a fixed cell (4 atoms, 968 k-points, 3 steps): 8 s on 4 vCPUs (AMD EPYC).", "Our DFT code, free-projection AFQMC energy with its PBEsol orbitals, 3 runs (12 atoms, 1 k-point, 48 correlated electrons, 156 orbitals): from 4.6 min to 8.8 min (both of those: statistical error of 1.0 meV per atom) on 16 vCPUs, summing to 19 min."]}}